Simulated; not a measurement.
{"formula": "CaGaI3", "space_group": "C2/m", "property": "Bader charges", "method": {"name": "r²SCAN+rVV10, with Bader's analysis of the density", "program": "our DFT code", "known_error": "In our tests on over 100 crystals, our DFT code's and VASP's mean charges of an element differed by 0.01 e in the median, and by about 0.3 e at most, in perchlorates, where our DFT code's match a calculation with all the electrons."}, "notes": ["A Bader charge is not an oxidation state: in a salt it's usually smaller, and in an alloy it also counts how the atoms share the space.", "Our own script averages the atoms' charges, and gives any maximum of the density on a bond between two like atoms of a non-metal or metalloid to those atoms.", "The values leave out spin–orbit coupling.", "The remaining notes are on the crystal's structure and ground state.", "The gap of a halide in r²SCAN+rVV10 is typically 25 to 35% too narrow, by our tests."], "structure": {"cell": {"a": 7.842, "b": 13.359, "c": 7.924, "beta": 108.66}, "sites": [["Ca", "4g", 0, 0.1671, 0], ["Ga", "4h", 0, 0.334, 0.5], ["I", "4i", 0.2298, 0, 0.2395], ["I", "8j", 0.2507, 0.1698, 0.76]], "relaxed_in": "r²SCAN+rVV10", "starting_structure": "a calculated one from the Alexandria database"}, "values": {"mean_charges_e": {"Ca": 1.51, "Ga": 0.58, "I": -0.7}, "mean_basin_volumes_Å3": {"Ca": 14.6, "Ga": 24.4, "I": 51.6}}, "ground_state": {"method": "r²SCAN+rVV10", "program": "our DFT code", "energy_above_hull_meV_per_atom": 80, "magnetic_order": "none"}, "run_times": {"this_property": ["Our DFT code, r²SCAN+rVV10 single point with Bader charges (10 atoms, 96 k-points): 16 s on 16 vCPUs (Intel Xeon)."]}}